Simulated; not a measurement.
{"formula": "ZrVO4", "space_group": "C2/m", "property": "band gap", "method": {"name": "HSE06, without phonons or spin–orbit coupling", "program": "dft", "known_error": "In our tests on seven magnetic oxides of Ti or V, HSE06's gap was 0.9 to 2.2 eV wider than the measured one."}, "notes": ["Whether the gap is direct is judged in the zone of the magnetic cell, which is twice as large as the crystal's primitive cell and folds its bands.", "Excitations within a partly filled d shell can absorb light far below this gap.", "The remaining notes are on the crystal's structure and ground state.", "r²SCAN+U can choose the wrong magnetic order, or give one to a crystal that really has none.", "A U can give moments to a compound with one d electron that really has none, as it does the metal SrVO₃, and VO₂, whose ions really pair."], "caution": "The crystal's structure or ground state is in some doubt; see the notes after the results.", "values": {"band_gap_eV": 3.11, "gap_type": "indirect, but nearly direct", "least_direct_gap_eV": 3.13, "sizes_of_the_largest_moments_within_atomic_spheres_μB": {"V": 0.73}}, "structure": {"cell": {"a": 12.787, "b": 3.865, "c": 6.688, "beta": 107.46}, "sites": [["Zr", "4i", 0.1047, 0, 0.2123], ["V", "4i", 0.1951, 0, 0.7961], ["O", "4i", 0.0608, 0, 0.8799], ["O", "4i", 0.1284, 0, 0.5388], ["O", "4i", 0.2654, 0, 0.1387], ["O", "4i", 0.3448, 0, 0.7664]], "relaxed_in": "r²SCAN+U (U = 1 eV on V)", "starting_structure": "a calculated one from the Alexandria database"}, "ground_state": {"method": "r²SCAN+U", "program": "dft", "energy_above_hull_meV_per_atom": 53, "band_gap_eV": 1.5, "magnetic_order": "antiferromagnetic", "kind_of_order_is_decided_in_this_method": false}, "notes_on_the_results": {"notes": ["The remaining notes are on the crystal's structure and ground state.", "Another structure of this formula, one from Alexandria in space group P2/c, lies 51 meV per atom below the crystal.", "The magnetic order is undecided, since the lowest states are too close to rank with confidence.", "The gap depends on the order: in r²SCAN+U and on the same k-points, another state, with a net moment of 1.0 μB per formula unit, has a gap that is 0.08 eV narrower."]}, "run_times": {"this_property": ["HSE06 single point with band energies (24 atoms, 30 k-points, bands at 8 k-points, spin-polarised): 68 s on 16 vCPUs (AMD EPYC)."]}}